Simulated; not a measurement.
{"material": "amorphous SiO₂/largely crystalline HfO₂ with an oxide layer of 50% Eu and 50% Rb", "family": "dipole layers between amorphous silica and largely crystalline hafnia", "design": {"dopant": "Eu", "codopant": "Rb", "share": 50}, "added_cations_1e14_per_cm2": {"Eu": 3.63, "Rb": 3.63}, "method": "Learned potentials made this structure. NEP89 quenched the two films, and PET-MAD relaxed them, and then, with every mass set to 25 u, melted the middle of the stack at 5000 K, held it at 3200 K for 4.5 ps, cooled it to 1400 K in 9 ps and then to 100 K, and relaxed it. r²SCAN in VASP at 420 eV (PAW, Γ point, dipole correction) then relaxed it for up to 12 steps, towards 0.12 eV/Å. Atoms tagged 0 stayed where the potentials put them, and those tagged 2 moved as one body. A threshold shift is the vacuum step of a blank, which is the same stack with a layer of HfO₂, less this stack's. The learned potential is poor for open 4f shells, so it melted Y in place of Eu, and only the DFT relaxation tells the two apart. There Eu is trivalent, with its 4f electrons held in the core, so their levels are left out of the gap. Our DFT code has no PAW file of Eu, Gd or Yb with 4f in the core, so VASP calculated these cells. The undoped ones are our DFT code's.", "check_against_measurements": "This method missed its check: for six elements, differences between mean shifts were 0.32 V off, where 0.25 was allowed and predicting no change gives 0.44. That supports a large change's direction, and not its size. The other quantities are unchecked. No measured shift was compared for Eu. No measured shift was compared for Rb.", "limits": "There is no silicon channel, gate metal or fixed charge, and the layer was put at the interface by hand. The potentials have no explicit long-range electrostatics. PET-MAD's energies favour large dipoles more than r²SCAN's do, so it probably exaggerates differences between layers. The slab's free faces can set its gap. The melt's height is fixed by an assumed volume for each oxide, which the added thickness mostly repeats.", "note": "This is one small glass. Its step scatters from glass to glass by 0.6 to 1.2 V, depending on the layer, so only the mean of many is a prediction. A state's shares are of its weight inside VASP's PAW spheres, and another division would give other shares.", "zero_of_the_shifts": "The blank only adds HfO₂ to HfO₂, which should shift nothing, yet its vacuum step lies 0.26 ± 0.05 V from that of the stack with no layer, for an unknown cause. So the zero of these shifts is unsure by about that much, and those from the blank were mostly more negative than the measured ones.", "threshold_shift_of_all_cells_V": {"mean": -1.35, "standard_error": 0.097, "cells": 124, "mean_from_the_stack_with_no_layer": -1.085}, "r2SCAN": {"vacuum_step_hafnia_less_silica_eV": -1.843, "slab_gap_eV": 3.101, "highest_filled_state_shares": {"O": 0.98, "Si": 0.0, "Hf": 0.0, "Rb": 0.01, "Eu": 0.0}, "lowest_empty_state_shares": {"O": 0.15, "Si": 0.0, "Hf": 0.85, "Rb": 0.0, "Eu": 0.0}, "threshold_shift_V": 0.672, "largest_force_left_eV_per_angstrom": 0.097, "dopants": {"Eu": {"effective_coordination_number": 5.09, "oxygen_bond_angstrom": 2.284, "share_of_its_oxygens_on_Si": 0.42, "share_of_its_oxygens_on_Hf": 0.58}, "Rb": {"effective_coordination_number": 4.3, "oxygen_bond_angstrom": 2.944, "share_of_its_oxygens_on_Si": 0.65, "share_of_its_oxygens_on_Hf": 0.41}}, "Si_O_Si_bridges": 43, "oxygens_on_one_Si": 10, "O_O_bonds": 0}, "structure_from_the_learned_potentials": {"cell_angstrom": [10.5, 10.5, 29.0], "elements": "O O O O O Si Si O O O O O O O Si O O Si O O O Si Si Si Si O O Si O O O Si O Si O O O O O O O Si O O O Si O Si O O Si Si O O Si O Si O O Si Si O O O Si O Si O O Si O Si Hf Hf Hf Hf Hf O O O O Hf O O Hf O Hf Hf Hf O O O O Hf O Hf O O O O O O O O O O O O O O O Hf Hf O Hf O Hf O O O Hf O Hf O O O O Hf O Hf O Hf Hf Hf O O O O O O O O O Hf Rb O O Eu O Eu O O O Rb Eu Rb Rb Eu O O", "tags": "1110111100111110000111101000101100000110110110000100000100101100011000012121212121222121221112221112222122112112122122121111221111112122122122111111111111111111", "positions_angstrom": [[2.442, 0.305, 12.867], [2.517, 9.785, 10.446], [2.068, 4.438, 9.871], [6.349, 4.383, 5.588], [6.967, 8.999, 9.095], [3.233, 9.667, 11.946], [2.19, 4.001, 11.488], [4.823, 9.877, 11.995], [3.03, 7.819, 5.941], [0.044, 4.913, 8.319], [10.099, 0.465, 9.651], [8.194, 5.077, 11.134], [8.126, 10.221, 11.247], [7.589, 7.672, 11.362], [1.15, 1.287, 12.791], [4.617, 9.996, 6.109], [5.6, 1.878, 5.595], [1.66, 4.864, 8.375], [2.139, 3.711, 7.343], [3.063, 8.188, 12.58], [6.432, 9.238, 16.761], [6.965, 6.178, 10.854], [2.628, 9.843, 8.84], [7.954, 4.515, 5.853], [7.977, 8.869, 10.354], [3.749, 8.804, 8.29], [10.024, 2.492, 7.274], [2.183, 3.877, 5.722], [5.77, 6.029, 11.878], [4.959, 3.397, 7.668], [10.394, 0.336, 12.172], [7.992, 3.468, 10.812], [3.728, 3.622, 5.292], [8.817, 10.15, 5.989], [9.662, 0.844, 5.257], [1.021, 2.878, 5.127], [1.15, 9.013, 8.287], [5.593, 2.324, 12.834], [6.622, 6.466, 9.262], [2.187, 6.271, 7.78], [1.518, 5.021, 12.456], [5.062, 2.869, 11.46], [5.723, 0.973, 8.067], [9.453, 8.473, 9.744], [3.101, 0.865, 8.321], [6.803, 7.678, 8.14], [1.872, 5.429, 5.313], [10.202, 9.527, 8.771], [5.679, 7.827, 6.97], [1.47, 2.486, 11.747], [5.149, 3.364, 6.04], [10.038, 2.383, 5.646], [9.385, 9.998, 7.49], [8.171, 4.303, 7.468], [5.798, 0.552, 6.485], [4.436, 2.038, 10.153], [9.48, 3.697, 8.216], [8.848, 3.365, 5.106], [6.411, 3.43, 10.625], [4.233, 8.568, 6.775], [6.53, 8.105, 15.577], [8.943, 3.099, 9.565], [7.244, 10.468, 6.105], [8.555, 5.945, 5.336], [9.135, 7.288, 6.055], [3.8, 3.873, 11.741], [4.474, 1.904, 8.566], [8.223, 7.359, 7.414], [0.26, 7.228, 6.233], [1.817, 6.752, 6.268], [8.934, 8.699, 5.254], [9.339, 0.839, 11.036], [0.982, 1.386, 23.457], [7.814, 6.452, 18.122], [3.576, 3.137, 22.372], [10.174, 8.386, 19.815], [8.824, 6.636, 22.349], [6.471, 3.122, 19.951], [2.46, 4.885, 22.077], [9.097, 8.383, 18.046], [7.705, 4.887, 22.065], [5.29, 4.822, 19.671], [4.947, 3.141, 23.846], [7.389, 10.131, 23.882], [6.241, 1.385, 23.469], [10.284, 8.516, 14.487], [3.577, 6.638, 22.37], [8.059, 3.132, 18.209], [8.822, 10.136, 22.348], [2.133, 3.134, 23.894], [8.778, 3.04, 16.416], [8.971, 6.642, 20.191], [5.16, 7.452, 15.028], [6.241, 4.886, 23.466], [10.191, 3.136, 23.824], [0.986, 4.884, 23.459], [1.245, 10.278, 16.619], [3.905, 10.215, 20.247], [1.042, 6.871, 19.894], [4.986, 1.393, 21.887], [4.987, 8.387, 21.886], [7.39, 6.636, 23.88], [2.132, 6.637, 23.886], [1.297, 7.348, 17.161], [7.706, 8.386, 22.062], [10.233, 1.39, 21.868], [9.287, 1.244, 18.226], [1.443, 1.829, 18.762], [10.234, 8.39, 21.869], [6.709, 4.733, 18.048], [4.083, 1.515, 18.084], [6.243, 8.384, 23.464], [7.75, 10.282, 17.872], [7.389, 3.138, 23.882], [0.985, 8.387, 23.457], [6.296, 6.854, 19.406], [3.574, 10.14, 22.369], [4.945, 10.14, 23.841], [9.42, 3.152, 20.062], [2.131, 10.137, 23.89], [2.828, 3.201, 18.129], [6.349, 9.968, 19.439], [5.358, 1.43, 19.656], [7.125, 8.82, 14.203], [10.192, 6.638, 23.824], [4.946, 6.638, 23.846], [2.064, 3.053, 16.373], [5.04, 8.436, 19.785], [1.53, 4.65, 18.821], [2.553, 6.545, 18.557], [3.85, 6.576, 20.264], [10.375, 5.06, 19.789], [8.823, 3.137, 22.349], [10.416, 1.162, 19.817], [2.458, 1.389, 22.074], [10.234, 4.885, 21.871], [9.015, 10.098, 20.251], [2.461, 8.39, 22.076], [4.984, 4.891, 21.886], [0.989, 9.867, 19.59], [10.19, 10.142, 23.823], [7.705, 1.386, 22.071], [9.247, 5.05, 18.164], [0.047, 8.752, 16.389], [4.538, 0.906, 14.766], [6.75, 1.526, 17.968], [7.511, 6.94, 16.219], [2.675, 10.309, 18.294], [3.684, 8.296, 18.312], [8.933, 10.025, 13.959], [3.918, 3.191, 20.146], [3.952, 5.014, 18.099], [8.642, 2.199, 11.686], [2.675, 5.722, 14.724], [0.184, 1.875, 16.314], [0.518, 7.294, 11.873], [6.974, 4.338, 14.468], [5.279, 7.928, 12.865], [0.447, 1.556, 14.208], [8.989, 10.276, 16.103]]}, "structure_after_r2SCAN": {"cell_angstrom": [10.5, 10.5, 29.0], "elements": "O O O O O Si Si O O O O O O O Si O O Si O O O Si Si Si Si O O Si O O O Si O Si O O O O O O O Si O O O Si O Si O O Si Si O O Si O Si O O Si Si O O O Si O Si O O Si O Si Hf Hf Hf Hf Hf O O O O Hf O O Hf O Hf Hf Hf O O O O Hf O Hf O O O O O O O O O O O O O O O Hf Hf O Hf O Hf O O O Hf O Hf O O O O Hf O Hf O Hf Hf Hf O O O O O O O O O Hf Rb O O Eu O Eu O O O Rb Eu Rb Rb Eu O O", "tags": "1110111100111110000111101000101100000110110110000100000100101100011000012121212121222121221112221112222122112112122122121111221111112122122122111111111111111111", "positions_angstrom": [[2.529, 0.485, 12.783], [2.499, 9.787, 10.437], [2.124, 4.52, 9.86], [6.349, 4.383, 5.588], [6.974, 9.009, 9.089], [3.28, 9.786, 11.904], [2.239, 4.103, 11.463], [4.87, 9.991, 11.84], [3.03, 7.819, 5.941], [0.044, 4.913, 8.319], [10.111, 0.49, 9.597], [8.179, 5.095, 11.174], [8.181, 10.253, 11.218], [7.587, 7.711, 11.367], [1.214, 1.428, 12.669], [4.617, 9.996, 6.109], [5.6, 1.878, 5.595], [1.66, 4.864, 8.375], [2.139, 3.711, 7.343], [3.122, 8.366, 12.675], [6.663, 9.621, 16.777], [6.958, 6.206, 10.88], [2.623, 9.848, 8.828], [7.954, 4.515, 5.853], [7.986, 8.894, 10.346], [3.749, 8.804, 8.29], [10.024, 2.492, 7.274], [2.183, 3.877, 5.722], [5.784, 6.088, 11.937], [4.959, 3.397, 7.668], [10.488, 0.442, 12.072], [7.991, 3.491, 10.818], [3.728, 3.622, 5.292], [8.817, 10.15, 5.989], [9.662, 0.844, 5.257], [1.021, 2.878, 5.127], [1.15, 9.013, 8.287], [5.688, 2.4, 12.788], [6.619, 6.479, 9.284], [2.187, 6.271, 7.78], [1.579, 5.123, 12.447], [5.091, 2.915, 11.424], [5.723, 0.973, 8.067], [9.46, 8.474, 9.749], [3.103, 0.874, 8.317], [6.803, 7.678, 8.14], [1.872, 5.429, 5.313], [10.202, 9.527, 8.771], [5.679, 7.827, 6.97], [1.489, 2.608, 11.61], [5.149, 3.364, 6.04], [10.038, 2.383, 5.646], [9.385, 9.998, 7.49], [8.171, 4.303, 7.468], [5.798, 0.552, 6.485], [4.437, 2.071, 10.145], [9.48, 3.697, 8.216], [8.848, 3.365, 5.106], [6.42, 3.462, 10.547], [4.233, 8.568, 6.775], [6.668, 8.473, 15.599], [8.967, 3.12, 9.586], [7.244, 10.468, 6.105], [8.555, 5.945, 5.336], [9.135, 7.288, 6.055], [3.84, 3.92, 11.734], [4.474, 1.911, 8.56], [8.223, 7.359, 7.414], [0.26, 7.228, 6.233], [1.817, 6.752, 6.268], [8.934, 8.699, 5.254], [9.369, 0.89, 10.974], [1.275, 1.818, 23.303], [8.081, 6.867, 18.052], [3.87, 3.568, 22.218], [10.484, 8.798, 19.673], [9.118, 7.068, 22.195], [6.709, 3.54, 19.833], [2.753, 5.317, 21.923], [9.348, 8.778, 17.951], [7.998, 5.319, 21.91], [5.549, 5.25, 19.539], [5.24, 3.572, 23.692], [7.683, 10.563, 23.728], [6.535, 1.817, 23.314], [10.383, 8.844, 14.428], [3.871, 7.07, 22.215], [8.298, 3.55, 18.115], [9.116, 10.568, 22.194], [2.427, 3.566, 23.739], [8.938, 3.464, 16.302], [9.264, 7.07, 20.055], [5.265, 7.819, 15.129], [6.535, 5.318, 23.312], [10.485, 3.568, 23.67], [1.279, 5.316, 23.305], [1.442, 10.707, 16.432], [4.176, 10.634, 20.108], [1.324, 7.277, 19.79], [5.28, 1.824, 21.733], [5.28, 8.818, 21.731], [7.684, 7.068, 23.726], [2.426, 7.069, 23.732], [1.538, 7.87, 17.146], [7.999, 8.818, 21.907], [10.527, 1.822, 21.713], [9.537, 1.683, 18.111], [1.686, 2.286, 18.608], [10.528, 8.822, 21.715], [6.974, 5.158, 17.978], [4.349, 1.963, 17.951], [6.536, 8.816, 23.31], [8.021, 10.694, 17.847], [7.683, 3.569, 23.728], [1.279, 8.819, 23.303], [6.568, 7.275, 19.323], [3.868, 10.571, 22.214], [5.239, 10.571, 23.686], [9.689, 3.581, 19.942], [2.424, 10.569, 23.736], [3.094, 3.628, 17.996], [6.616, 10.402, 19.386], [5.612, 1.852, 19.531], [7.197, 9.15, 14.181], [10.486, 7.069, 23.669], [5.239, 7.07, 23.691], [2.37, 3.482, 16.222], [5.328, 8.864, 19.654], [1.796, 5.085, 18.668], [2.83, 6.968, 18.452], [4.114, 7.0, 20.13], [10.652, 5.484, 19.647], [9.116, 3.569, 22.195], [10.687, 1.592, 19.673], [2.752, 1.821, 21.92], [10.527, 5.317, 21.717], [9.294, 10.514, 20.089], [2.754, 8.822, 21.922], [5.278, 5.323, 21.732], [1.248, 10.309, 19.439], [10.483, 10.574, 23.668], [7.999, 1.818, 21.917], [9.509, 5.466, 18.048], [0.243, 9.177, 16.282], [4.558, 1.084, 14.724], [7.016, 1.925, 17.898], [7.696, 7.32, 16.172], [2.946, 10.687, 18.078], [3.993, 8.677, 18.186], [8.996, 10.406, 13.907], [4.169, 3.622, 20.013], [4.216, 5.436, 17.977], [8.642, 2.213, 11.687], [2.734, 6.029, 14.65], [0.414, 2.331, 16.179], [0.591, 7.441, 11.9], [7.037, 4.61, 14.453], [5.388, 8.098, 12.889], [0.495, 1.78, 14.061], [9.185, 10.657, 16.074]]}, "run_times": ["melt and quench of 2 cells with the learned potential PET-MAD, 64 runs (160 atoms): 1,997 to 6,272 s each on 4 vCPUs (AMD EPYC, Intel Xeon).", "r²SCAN relaxation in VASP, 124 runs (160 atoms): 859 to 5,820 s each on 16 vCPUs (AMD EPYC, Intel Xeon).", "HSE06 single point in VASP, 4 runs (160 atoms): 1,174 to 1,704 s each on 16 vCPUs (AMD EPYC).", "r²SCAN relaxation in VASP, with no result as it passed its time limit: 24,004 s on 16 vCPUs (AMD EPYC)."]}